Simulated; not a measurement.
{"formula": "Fe2IrSi", "space_group": "F-43m", "property": "Bader charges", "method": {"name": "r²SCAN, with Bader's analysis of the density", "program": "our DFT code", "known_error": "In our tests on over 100 crystals, our DFT code's and VASP's mean charges of an element differed by 0.01 e in the median, and by about 0.3 e at most, in perchlorates, where our DFT code's match a calculation with all the electrons."}, "notes": ["Sites are numbered by element in the order of the structure's list, and are given only where an element's atoms differ by 0.05 e or more.", "A Bader charge is not an oxidation state: in a salt it's usually smaller, and in an alloy it also counts how the atoms share the space.", "Our own script averages the atoms' charges, and gives any maximum of the density on a bond between two like atoms of a non-metal or metalloid to those atoms.", "Electrons between the atoms, as in an electride, count as an atom's unless the density has a maximum there.", "The values leave out spin–orbit coupling.", "The remaining notes are on the crystal's structure and ground state.", "r²SCAN puts the magnetic metals Cr, Fe and Co too low in energy beside many of their compounds, so one that has been made can seem unstable, most of all where that element is among its competing phases.", "r²SCAN can give a metal moments that are too large, or that the real one lacks, and can choose the wrong order."], "structure": {"cell": {"a": 5.798}, "sites": [["Fe", "4a", 0, 0, 0], ["Fe", "4c", 0.25, 0.25, 0.25], ["Ir", "4b", 0.5, 0.5, 0.5], ["Si", "4d", 0.75, 0.75, 0.75]], "relaxed_in": "r²SCAN", "starting_structure": "a calculated one, made by putting other elements into a structure from the Materials Project or the Crystallography Open Database and relaxing it with the learned potential PET-OMat"}, "values": {"mean_charges_e": {"Fe": 0.4, "Ir": -1.48, "Si": 0.68}, "charges_of_unlike_sites_e": {"Fe1": 0.18, "Fe2": 0.61}, "mean_basin_volumes_Å3": {"Fe": 10.0, "Ir": 18.4, "Si": 10.3}}, "ground_state": {"method": "r²SCAN", "program": "our DFT code", "energy_above_hull_meV_per_atom": 29, "magnetic_order": "ferromagnetic"}, "notes_on_the_results": {"notes": ["The remaining notes are on the crystal's structure and ground state.", "The crystal lies 29 meV per atom above another structure of this formula, one from our own calculations in space group P4/nmm."]}, "run_times": {"this_property": ["Our DFT code, r²SCAN single point with Bader charges (4 atoms, 16×16×16 k-mesh, spin-polarised): 52 s on 4 vCPUs (AMD EPYC)."]}}